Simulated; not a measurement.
{"formula": "Ba3AlSb2O9", "space_group": "P-3m1", "property": "orbital make-up of the electronic states", "method": {"name": "r²SCAN, with Löwdin's projections of the states", "program": "our DFT code", "known_error": "In our tests on 61 crystals, our DFT code and VASP agreed within 0.05 eV on a centre and 1 point on a share nine times in ten, but another choice of orbitals often changes a share by 10 to 60% of itself, and typically moves a centre by 0.1 eV, or by 0.3 for an early metal's d and 0.7 for a metal's p."}, "notes": ["Our DFT code projects the states on free atoms' orbitals, made orthogonal by Löwdin's method, and our own script averages over energy, so counts and shares are approximate.", "A shell's centre is the mean energy of the middle 80% of its filled states, over all its element's atoms, and its marks are the means around their 10% and 90% points. Its count includes its share of the bonds, so a formally empty shell has one too.", "What a shell has below the lowest energy that is counted, as in the 2s bands of N, O and F, is left out, so its count can be short.", "Energies are from the Fermi level, and states are counted down to −12 eV, or −17 for Ba 5p and Sb 5s. A shell may have gaps between its marks, so its centre is a mean and needn't be a level. Weight in a distant band can pull a mark far out, and the centre too.", "Densities of states are of both spins, and are converged to about 5%, except beside narrow peaks and in dips. Those at the Fermi level are averaged over about 0.1 eV, so beside a steep edge they take in its tail.", "The rest of the states lies in shells that aren't named, such as most elements' outer s, or in no orbital, as between the atoms. Most metals' empty p shells aren't projected on, so their neighbours' counts and shares take in part of that weight.", "The empty d shell of Ba is projected on for the shares, and not for the counts.", "The d shell of Ba is wide enough to take in part of the neighbours' states, so its weight at the Fermi level can be too high.", "These states are calculated without spin–orbit coupling, which would split Ba 5p and Sb 5p."], "caution": "The crystal's structure or ground state is in some doubt; see the notes after the results.", "structure": {"cell": {"a": 5.75, "c": 7.065}, "sites": [["Ba", "1a", 0, 0, 0], ["Ba", "2d", "1/3", "2/3", 0.3349], ["Al", "1b", 0, 0, 0.5], ["Sb", "2d", "1/3", "2/3", 0.8194], ["O", "3e", 0.5, 0, 0], ["O", "6i", 0.1626, 0.8374, 0.6612]], "relaxed_in": "r²SCAN", "starting_structure": "a calculated one from the Alexandria database"}, "values": {"filled_shells": {"Ba 5p": {"electrons_per_atom": 5.9, "centre_eV": -13.03, "lower_mark_eV": -13.3, "upper_mark_eV": -11.5}, "Al 3p": {"electrons_per_atom": 0.7, "centre_eV": -6.53, "lower_mark_eV": -8.9, "upper_mark_eV": -4.2}, "Sb 5s": {"electrons_per_atom": 1.0, "centre_eV": -9.3, "lower_mark_eV": -12.1, "upper_mark_eV": -0.7}, "Sb 5p": {"electrons_per_atom": 1.1, "centre_eV": -7.3, "lower_mark_eV": -8.9, "upper_mark_eV": -4.8}, "O 2p": {"electrons_per_atom": 5.1, "centre_eV": -4.73, "lower_mark_eV": -7.8, "upper_mark_eV": -3.3}}, "states_at_the_fermi_level_per_eV_per_atom": 0.06, "mean_states_per_eV_per_atom_in_ranges_from_the_fermi_level": {"−1.5 to 0 eV": 0.039, "−0.3 to 0 eV": 0.055, "0 to 0.3 eV": 0.072, "0 to 1.5 eV": 0.074}, "shares_at_the_fermi_level_percent": {"O 2p": 41, "Sb 5s": 38, "Sb 5p": 6, "Al 3p": 2, "the rest": 12}, "states_at_the_fermi_level_per_eV_per_atom_of_its_element": {"Ba 5d": 0.001, "Al 3p": 0.021, "Sb 5s": 0.17, "Sb 5p": 0.026, "O 2p": 0.041}}, "ground_state": {"method": "r²SCAN", "program": "our DFT code", "energy_above_hull_meV_per_atom": 55, "magnetic_order": "none"}, "notes_on_the_results": {"notes": ["Within 1.5 eV of the Fermi level the density of states, per eV and atom and averaged over about 0.1 eV, is highest (0.25) at the upper end of that range. Within 1.5 eV of the Fermi level it is lowest (0.007) at +1.10 eV.", "The remaining notes are on the crystal's structure and ground state.", "By the formula's charges, its Sb has a partly filled s shell, so in the real crystal those ions may split into two valences and open a gap. In our tests BaBiO₃, SrBiO₃ and BiO₂ were metals with one Bi site, but had gaps in lower forms with two."]}, "run_times": {"this_property": ["Our DFT code, r²SCAN single point with density of states, 2 runs (15 atoms, 245 k-points, 1,690-point k-mesh for the density of states): 17 s each on 16 vCPUs (AMD EPYC).", "Of these, the runs added for the analysis of the shells (methods run: r²SCAN) used 4.5 vCPU-minutes.", "Of these, the runs added for the analysis of the Fermi level (methods run: r²SCAN) used 4.5 vCPU-minutes.", "A calculation may also rest on runs that weren't added for it."]}}